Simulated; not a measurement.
{"formula": "SrCu2O3", "space_group": "Cmmm", "property": "orbital make-up of the electronic states", "method": {"name": "r²SCAN, with Löwdin's projections of the states", "program": "our DFT code", "known_error": "In our tests on 61 crystals, our DFT code and VASP agreed within 0.05 eV on a centre and 1 point on a share nine times in ten, but another choice of orbitals often changes a share by 10 to 60% of itself, and typically moves a centre by 0.1 eV, or by 0.3 for an early metal's d and 0.7 for a metal's p."}, "notes": ["Our DFT code projects the states on free atoms' orbitals, made orthogonal by Löwdin's method, and our own script averages over energy, so counts and shares are approximate.", "A shell's centre is the mean energy of the middle 80% of its filled states, over all its element's atoms, and its marks are the means around their 10% and 90% points. Its count includes its share of the bonds, so a formally empty shell has one too.", "What a shell has below the lowest energy that is counted, as in the 2s bands of N, O and F, is left out, so its count can be short.", "Energies are from the valence-band top, and states are counted down to −12 eV. A shell may have gaps between its marks, so its centre is a mean and needn't be a level. Weight in a distant band can pull a mark far out, and the centre too.", "The shares of the highest filled and the lowest empty state are means over any states that are degenerate with them. Those within 0.3 eV can differ, since a flatter band nearby can outweigh that state.", "The rest of the states lies in shells that aren't named, such as most elements' outer s, or in no orbital, as between the atoms. Most metals' empty p shells aren't projected on, so their neighbours' counts and shares take in part of that weight.", "The empty d shell of Sr is projected on for the shares, and not for the counts.", "The d shell of Sr is wide enough to take in part of the neighbours' states, so its weight in the filled states can be too high.", "The remaining notes are on the crystal's structure and ground state.", "The measured crystal that matches it was made under high pressure, and may be only metastable at normal pressure.", "r²SCAN can choose the wrong magnetic order, or give one to a crystal that really has none."], "caution": "The crystal's structure or ground state is in some doubt; see the notes after the results.", "values": {"filled_shells": {"Cu 3d": {"electrons_per_atom": 9.2, "centre_eV": -2.62, "lower_mark_eV": -4.9, "upper_mark_eV": -1.0}, "O 2p": {"electrons_per_atom": 5.2, "centre_eV": -3.28, "lower_mark_eV": -5.8, "upper_mark_eV": -0.9}}, "shares_within_0.3_eV_of_the_valence_band_top_percent": {"O 2p": 55, "Cu 3d": 38, "Sr 4d": 1, "the rest": 6}, "shares_within_0.3_eV_of_the_conduction_band_bottom_percent": {"Cu 3d": 57, "O 2p": 32, "Sr 4d": 1, "the rest": 9}, "shares_of_the_highest_filled_state_percent": {"O 2p": 59, "Cu 3d": 36, "the rest": 5}, "shares_of_the_lowest_empty_state_percent": {"Cu 3d": 58, "O 2p": 29, "Sr 4d": 3, "the rest": 10}}, "structure": {"cell": {"a": 3.92, "b": 11.526, "c": 3.504}, "sites": [["Sr", "2a", 0, 0, 0], ["Cu", "4j", 0, 0.3347, 0.5], ["O", "2c", 0.5, 0, 0.5], ["O", "4j", 0, 0.1703, 0.5]], "relaxed_in": "r²SCAN", "starting_structure": "a calculated one from the Materials Project"}, "ground_state": {"method": "r²SCAN", "program": "our DFT code", "energy_above_hull_meV_per_atom": 8, "magnetic_order": "antiferromagnetic"}, "notes_on_the_results": {"notes": ["The remaining notes are on the crystal's structure and ground state.", "The crystal's relaxation began in space group Pmmn with 12 atoms in the primitive cell, and ended within 0.03 Å of the higher symmetry of space group Cmmm.", "Without a U, the gap in r²SCAN of a compound with moments on an open d shell can be several times too narrow."]}, "run_times": {"this_property": ["Our DFT code, r²SCAN single point with density of states, 2 runs (24 atoms, 75 k-points, 605-point k-mesh for the density of states, spin-polarised): 32 to 68 s each on 16 vCPUs.", "Of these, the runs added for the analysis of the shells used 8.5 vCPU-minutes.", "Of these, the runs added for the analysis of the band edges used 18 vCPU-minutes."]}}